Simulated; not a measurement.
{"formula": "K2LiInAs2", "space_group": "Cmce", "property": "point defect", "of": {"defect": "In on Li's site"}, "method": {"name": "r²SCAN+rVV10 supercell at one k-point, searched from several starting structures in PBEsol, corrected for its size, and set against HSE06's band edges", "program": "VASP 6.6.1, with our DFT code for the band edges and the permittivity, and pydefect 0.10.1 for the correction"}, "notes": ["Charges from +2 to 0 were calculated, in a supercell of 48 atoms whose images lie 11.9 Å apart. There, at one mean-value k-point, away from Γ, VASP relaxed eleven defect structures with PBEsol, and then, with r²SCAN+rVV10, the best at each charge that the defect held. A relaxation stops, often at its first step in the second functional, once it is predicted to gain under 4 meV more in the first or 8 meV in the second, and that gain is counted. One that runs out of steps may have up to 50 meV left. The size correction (after Kumagai and Oba) uses a static permittivity of 9.0 to 14.0 by axis.", "The remaining notes are on the crystal's structure and ground state.", "The gap in r²SCAN+rVV10 is typically 20 to 30% too narrow, by our tests."], "caution": "Some of these results are doubtful; see the notes after them.", "structure": {"cell": {"a": 12.818, "b": 15.461, "c": 6.367}, "sites": [["K", "8e", 0.25, 0.1766, 0.25], ["K", "8f", 0, 0.1741, 0.7263], ["Li", "8d", 0.3805, 0, 0], ["In", "8d", 0.1319, 0, 0], ["As", "8e", 0.25, 0.3987, 0.25], ["As", "8f", 0, 0.0984, 0.2312]], "relaxed_in": "r²SCAN+rVV10", "starting_structure": "a measured one from the Crystallography Open Database"}, "values": {"host_band_gap_eV": 1.42, "stable_charges": [2, 1, 0], "further_charges_may_be_stable": true, "transition_levels": [{"charges": "+2/+1", "above_valence_band_eV": 1.14, "below_conduction_band_eV": 0.27}, {"charges": "+1/0", "above_valence_band_eV": 1.32, "below_conduction_band_eV": 0.1}], "formation_energy_with_fermi_level_at_valence_band_top_eV": {"+2": -0.68, "+1": 0.46, "0": 1.78}, "formation_energy_with_fermi_level_in_mid_gap_eV": 0.74, "growth_for_these_energies": {"favours_the_defect": "most", "chemical_potentials_from_elements_at_0_K_eV": {"In": -0.05, "Li": -0.98}, "in_equilibrium_with": ["solid KInAs from Alexandria"]}, "opposite_growth": {"chemical_potentials_from_elements_at_0_K_eV": {"In": -1.1, "Li": -0.82}, "in_equilibrium_with": ["solid Li₃As from the Materials Project", "solid K₅As₄ from the Materials Project", "solid KLi₂As from the Materials Project"], "adds_to_formation_energy_eV": 1.22}, "unpaired_electrons": {"+2": 0, "+1": 1, "0": 0}, "capture_of_a_carrier": {"charge_before": 1, "captures": "hole", "zero_phonon_line_eV": 1.14, "relaxation_energy_eV": 0.27, "mean_phonon_energy_meV": 20, "huang_rhys_factor": 13.5, "classical_barrier_to_nonradiative_capture_eV": 0.71, "emission_peak_if_radiative_eV": 0.87, "emission_width_at_300_K_eV": 0.28}}, "ground_state": {"method": "r²SCAN+rVV10", "program": "our DFT code", "energy_above_hull_meV_per_atom": 0, "magnetic_order": "none"}, "notes_on_the_results": {"notes": ["Aligned by the mean electrostatic potential, HSE06's valence-band top lies 0.18 eV below r²SCAN+rVV10's, and its conduction-band bottom 0.08 eV above r²SCAN+rVV10's, whose gap is 1.15 eV with the supercell's settings. Unless it is said below, a deep level stays put while those edges move, so its depth changes by that edge's shift.", "At a charge of +2, it has 4 As at 2.72 Å, 1 Li at 3.06 Å and 2 In at 3.33 Å, where Li had 4 As at 2.75 to 2.79 Å, 1 Li at 3.06 Å and 3 In at 3.19 Å (of which 1 In is now 3.39 Å away). At a charge of +1, with one unpaired electron, it has 4 As at 2.81 to 2.83 Å, 1 Li at 3.07 Å and 3 In at 3.31 to 3.36 Å, where Li had 4 As at 2.75 to 2.79 Å, 1 Li at 3.06 Å and 3 In at 3.19 Å. At a charge of 0, it has 4 As at 2.96 Å, 1 Li at 3.03 Å, 3 In at 3.29 to 3.35 Å and 4 K at 3.40 to 3.61 Å, where Li had 4 As at 2.75 to 2.79 Å, 1 Li at 3.06 Å, 3 In at 3.19 Å and 4 K at 3.42 to 3.58 Å.", "At a charge of +1 the defect can capture a hole from the valence-band top, which frees 1.14 eV. The atoms then move, by 2.1 amu^½ Å in mass-weighted distance, and give 0.27 eV to phonons, so the emission peaks at 0.87 eV. Of that relaxation, 0.08 eV is the correction for the cell's size, mostly for the ions' polarisation beyond it. The motion and its forces are only those within the cell. By the forces that set off that motion, the phonons' mean energy is 20 meV, and so the Huang–Rhys factor is 14. That makes the band 0.17 eV wide at half its height in the cold, and 0.28 eV at 300 K. The two states' parabolas cross 0.71 eV up, which is the classical barrier to capture without light. Any error in HSE06's gap passes into these energies. Stiff modes rule the phonons' mean energy, so the Huang–Rhys factor is a lower bound. In our tests in GaN, this method's emission peaks were 0.15 to 0.9 eV too low.", "No run was made at a negative charge, since the search stops where PBEsol shows no level of the defect's own for more electrons, so such a state isn't ruled out.", "With the Fermi level less than 0.34 eV above the valence-band top its energy is below zero, so it would form until it had pushed the Fermi level back.", "The charge +1 is stable by only 0.09 eV, which is within this method's error, so it may not be stable at all. Only the nearest neighbours are listed, so longer bonds may be left out."], "on_the_method": {"known_error": "This sort of defect wasn't checked systematically, but donors' levels deeper than 0.1 eV were 0.4 eV from measured ones on average, and anion vacancies' 0.6 eV; formation energies were 0.5 eV off for Schottky and Frenkel pairs, nearly all in halides, and a like calculation of neutral oxygen vacancies was 0.8 eV off."}}, "run_times": {"this_property": ["Our DFT code, r²SCAN single point (24 atoms, 16 k-points): 22 s on 4 vCPUs (AMD EPYC).", "Our DFT code, r²SCAN single point (24 atoms, 72 k-points): 12 s on 16 vCPUs (AMD EPYC).", "Our DFT code, r²SCAN single point with band energies (24 atoms, 16 k-points, bands at 31 k-points): 12 s on 16 vCPUs (AMD EPYC).", "Our DFT code, r²SCAN single point with band energies, 3 runs (24 atoms, 16 k-points): from 27 s (bands at 9 k-points) to 31 s (bands at 5 k-points) on 4 vCPUs (AMD EPYC), summing to 86 s.", "Our DFT code, HSE06 single point with band energies (24 atoms, 45 k-points, bands at 1 k-point): 5.1 min on 32 vCPUs (AMD EPYC).", "Our DFT code, r²SCAN single point with band energies (24 atoms, 45 k-points, bands at 4 k-points): 12 s on 16 vCPUs (AMD EPYC).", "Our DFT code, r²SCAN DFPT Γ-point phonons, permittivity and Born charges with their ground state (24 atoms, 45 k-points, further k-points of its own for the field's response): 2.9 min on 16 vCPUs (AMD EPYC).", "pydefect, finite-size charge corrections, 10 runs: 2 to 3 s each on 4 vCPUs (Intel Xeon), summing to 21 s.", "Its runs, timed or not, include those on the perfect crystal, and any on an element, but not those behind its hull of competing phases."]}}